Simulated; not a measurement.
{"film": "amorphous In–Ga–Zn oxide (In:Ga:Zn = 2:2:1)", "defect": "one added H", "method": "Plane-wave PAW DFT in VASP 6.6.1, with the potentials In_d, Ga_d_GW, Zn, O and H, at 450 eV, in a periodic amorphous cell of about 72 metal atoms, made self-consistent at the one k-point (¼, ¼, ¼). Each run begins with a rough one in PBEsol, which in a charged cell gives a BRMIX warning, as it starts from neutral atoms. Every run is a single point at a structure that r²SCAN relaxed in our DFT code, in a cell that a learned potential had quenched. A defect's structure is a minimum from a search about one site. It needn't be the lowest there, nor its charge the stable one. The cell has one defect for about 100 O, and a uniform background cancels any charge. Its O are matched to the perfect film's by the least movement, which also names any vacant site, and a distance from the defect is from the nearest of that site and its H. r²SCAN and LAK are meta-GGAs, and HSE06 is a screened hybrid. A shift is a core electron's binding energy, as XPS sees it, less its element's mean in the perfect cell. An initial-state shift has no hole, and is that of the depth of r²SCAN's 1s level, for the metals too. A shift with the hole comes from the cost in total energy of taking an electron from one atom's O 1s, In 3d, Ga 2p or Zn 2p shell and out of the cell, while the valence electrons relax, without spin, and the atoms and the other core electrons are held. That cost less the 1s level's depth is set against its mean over eight O, or two atoms of that metal, drawn at random from the perfect cell, and the difference is added to the initial-state shift. A defect's cell is aligned with the perfect one on the levels of the half of the atoms that lie furthest from the defect. The atoms described are any hydroxyl's O, the nearest metal to any H on metal and, where electrons are trapped, the nearby metal or pair of metals whose spheres gain most s electrons in r²SCAN. Beside an H, those must also match the metals that hold the electrons in our DFT code. If that leaves no O or no metal, the most changed one is added, which is that within 4 Å whose 1s level the defect moves most, up or down. In, Ga and Zn count as bonded to O within 2.65, 2.35 and 2.5 Å, and to H within 2.45, 2.2 and 2.25, and H to O within 1.3.", "film's_making": "The film is modelled by 8 cubic, periodic and stoichiometric cells of 168 atoms, with no surface and no hydrogen of their own. A learned potential cooled each from a melt, at 10 K/ps from 1,900 to 700 K, at no pressure. r²SCAN relaxed the cells to zero pressure, though a cube keeps a shear stress of about 1 GPa, and aged them: it put a vacancy (neutral, and +2) or a proton at each O, or a hydride beside each metal atom, relaxed, undid that and relaxed again, and kept any form that was over 0.04 eV lower with no O–O or metal–metal bond. A wider search can still find lower ones. A sputtered or ALD film isn't made so, and its structure may differ.", "known_errors": "An initial-state shift can have the wrong sign beside a defect: in our first 450 or so defects, r²SCAN's hole added 0.4 to 1.0 eV at a hydroxyl, and took 0.3 to 1.0 eV from a metal with trapped electrons, 0.2 ± 0.1 from a hydride's metal and 0.1 ± 0.2 from an O beside a vacancy. Beside a charged defect that was alone, with no free carriers, the shifts would be roughly 0.2 eV higher for each positive charge and lower for each negative one, which can be 100% of them, and that isn't added. The few drawn atoms leave the zero of the shifts with a hole unsure by about 0.04 eV, or 8% of a shift of 0.5 eV. In five defects' cells, a cutoff of 600 eV or four k-points moved r²SCAN's shifts by at most 0.01 eV, or 2% of their mean size. Between gases, such shifts were within about 5% of those of PySCF with all electrons, though each metal had only two or three gases. No larger cell was tried, and no second code has repeated a film.", "lab_check": "Against hydroxyls' measured O 1s shifts in eight crystalline hydroxides and oxyhydroxides, r²SCAN's were 14% (0.16 eV) off on average, mostly too small, which passes our bar of 25%. LAK's and HSE06's were 12% off. In amorphous InGaZnO₄, ZnGa₂O₄ and ZnAl₂O₄, seven separations of O 1s from a metal's line, less the same in that metal's own oxide, were 92% (0.23 eV) off in r²SCAN, which misses that bar, though the sources themselves scatter by 0.1 to 0.3 eV. The shifts of metal–metal bonds in GaSe and InSe had the right sign and were 33% too small, but are too few for a test. No shift at a vacancy or a hydride was checked.", "series": "XPS shifts: added H atoms in amorphous In–Ga–Zn oxide (In:Ga:Zn = 2:2:1)", "cell": {"name": "cell 5, site 90", "atoms_with_no_defect": "In28 Ga28 Zn14 O98", "side_Å": 12.82, "film's_density_g/cm³": 5.88}, "charge": "−1", "hydrogen_is": "H on metal", "atoms_within_4_Å_of_the_defect_or_described_below,_by_their_numbers_in_this_cell,_xyz_in_Å": "H 168: 0.00 0.00 0.00; Zn 62: 0.73 1.47 -0.07; In 12: -0.49 -0.62 1.76; O 145: 1.04 -1.97 1.39; O 80: -0.65 2.58 0.65; O 154: 0.54 -1.20 -2.41; O 102: -1.78 0.75 -2.02; O 130: 0.87 0.65 2.77; O 106: 0.80 2.09 -2.02; In 11: 2.71 -1.34 0.30; O 104: 2.59 1.63 0.45; O 90: -2.27 -1.88 1.05; O 76: -2.20 0.66 2.15; Zn 56: 1.58 0.29 -2.84; Zn 60: -1.28 -1.10 -2.80; O 156: 2.95 -0.29 -1.47; Ga 52: -2.45 2.15 0.81; Ga 36: -0.90 2.09 -2.81; Zn 61: -2.20 -2.96 -0.63; O 147: -3.67 0.85 0.00; Ga 29: -3.54 -0.51 1.35; Ga 40: 0.78 -3.72 0.75; O 81: -2.91 -1.70 -1.92; O 96: -0.46 -3.78 -0.79; Ga 45: -3.53 0.05 -1.73", "about_this_form": ["This form came from a search for H on metal, which usually isn't the lowest at this charge: in r²SCAN a hydroxyl beside a metal–metal bond is often lower.", "The film doesn't go back once this defect is undone, so its changes include a lasting rearrangement."], "atoms": [{"line": "O 1s of atom 154", "is": "the most changed O within 4 Å", "neighbours_(and_how_many_O_each_metal_has)": "Zn at 1.86 Å (4 O), Zn at 1.86 Å (5 O), In at 2.07 Å (6 O)", "from_the_defect_Å": 2.75, "in_the_perfect_film": "Zn at 1.96 Å (4 O), Zn at 1.97 Å (4 O), In at 2.18 Å (6 O), In at 2.23 Å (5 O)", "moved_from_there_Å": 2.37, "initial-state_shift_in_r²SCAN_eV": -0.92, "of_which_the_change_from_the_perfect_film_eV": -0.74, "shift_with_the_hole_eV": {"r²SCAN": -0.85, "LAK": -0.88, "HSE06": -0.92}}, {"line": "Zn 2p of atom 62", "is": "the nearest metal to an H on metal", "neighbours": "O at 1.92, 1.93 and 2.05 Å; H at 1.64 Å; nearest metal In at 3.03 Å", "from_the_defect_Å": 1.64, "in_the_perfect_film": "O at 1.90, 1.95, 1.97 and 2.02 Å; nearest metal In at 3.16 Å", "moved_from_there_Å": 0.14, "initial-state_shift_in_r²SCAN_eV": 0.23, "of_which_the_change_from_the_perfect_film_eV": 0.61, "shift_with_the_hole_eV": {"r²SCAN": -0.14, "LAK": -0.22, "HSE06": -0.16}}], "other_atoms_within_4_Å": {"columns": "the atom (and its neighbours), its distance from the defect in Å, its initial-state shift in r²SCAN, and the change in that from the perfect film, in eV", "rows": ["In 12 (5 O and 1 H, was 6 O) 1.93 -0.33 0.22", "O 145 (In2Ga) 2.63 -0.54 0.29", "O 80 (Ga2Zn) 2.74 -0.15 -0.02", "O 102 (Ga2Zn) 2.80 -0.49 -0.10", "O 130 (InGaZn) 2.97 -0.35 -0.01", "O 106 (InGaZn2) 3.01 0.70 0.04", "In 11 (5 O) 3.03 0.00 0.22", "O 104 (GaZn2) 3.09 -0.25 -0.07", "O 90 (In2GaZn) 3.13 0.19 0.12", "O 76 (In2Ga2) 3.15 -0.08 0.12", "Zn 56 (4 O) 3.26 -0.15 -0.70", "Zn 60 (5 O, was 4 O) 3.27 -0.49 -0.49", "O 156 (InGaZn2) 3.31 0.06 -0.03", "Ga 52 (5 O) 3.36 0.27 0.06", "Ga 36 (4 O) 3.61 0.30 0.03", "Zn 61 (4 O) 3.74 0.18 0.14", "O 147 (Ga3) 3.77 0.70 0.15", "Ga 29 (5 O) 3.82 0.30 0.14", "Ga 40 (5 O) 3.87 -0.49 -0.13", "O 81 (InGaZn2, was GaZn2) 3.88 -0.26 0.29", "O 96 (In2GaZn) 3.89 0.07 -0.18", "Ga 45 (5 O) 3.93 0.16 0.14"]}, "initial-state_shifts_in_r²SCAN_of_the_cell's_98_O": {"mean_change_from_the_perfect_film_of_the_13_within_4_Å_eV": -0.01, "greatest_eV": {"here": 0.96, "at_the_same_sites_in_the_perfect_film": 0.89}, "number_over_+0.8_eV": {"here": 1, "at_the_same_sites_in_the_perfect_film": 2}}, "rough_addition_to_the_shifts_beside_the_defect_if_it_were_alone,_with_no_background_or_free_carriers,_as_a_point_charge_in_the_film's_calculated_static_permittivity_eV": -0.21, "mean_seconds_for_one_hole_on_16_vCPUs,_with_the_last_two_starting_from_r²SCAN's_orbitals": {"the start in PBEsol": 196, "r²SCAN": 346, "LAK": 470, "HSE06": 2294}, "run_times": ["r²SCAN ground state, with core levels and field gradients, in VASP, 2 runs (168 to 169 atoms): 591 to 775 s each on 16 vCPUs (Intel Xeon).", "single points with a core hole in r²SCAN, then LAK, then HSE06, in VASP, 2 runs (169 atoms): 3,300 to 3,318 s each on 16 vCPUs (AMD EPYC, Intel Xeon).", "LAK ground state, with core levels and field gradients, in VASP (169 atoms): 673 s on 16 vCPUs (Intel Xeon).", "HSE06 ground state, with core levels and field gradients, in VASP (169 atoms): 3,349 s on 16 vCPUs (AMD EPYC)."]}